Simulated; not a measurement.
{"step": "Ru(EtCp)(dmpd)* → Ru(dmpd)* + (EtCp)*", "covered_by": "CO*, 10 in the cell, or 5.9 a nm²", "abbreviations": {"dmpd": "2,4-dimethylpentadienyl, C7H11", "EtCp": "ethylcyclopentadienyl, C7H9"}, "face": "Ru(10-15)", "about": "Part of a network of reactions for the thermal atomic layer deposition of Ru on itself. The slab was cut from the crystal at rev-vdW-DF2's lattice (a = 2.711, c = 4.276 Å), and is 7.2 Å thick, with its lowest 50% of atoms held. It has narrow (0001) terraces, between steps of both close-packed sorts. In rev-vdW-DF2's tests of this slab with Cl, CO and an adatom, a finer k-mesh than the energies' moved an energy of adsorption by up to 0.01 eV (0.6%), a wider cell (where the site was the same) by 0.01 eV (0.6%), and more held layers by 0.13 eV (7.0%), where the percentages are of those energies' mean size.", "method": "Plane-wave PAW DFT in our DFT code. rev-vdW-DF2 made the structures and vibrations, from starts that learned potentials proposed, and r²SCAN+rVV10, optB88-vdW and RPBE are single points on those structures. optB88-vdW is close kin to rev-vdW-DF2, so their agreement shows little. RPBE has no dispersion, so it binds large fragments too weakly, to the slab and to each other. A star marks what is adsorbed. Energies are electronic, with no zero-point energy unless they say so. PET-MAD ran with D3 dispersion. The slab is Ru100, with its lowest 50 atoms held, in a cell of 1.69 nm² by 25 Å, with a dipole correction. Its k-mesh is 2×2 shifted for structures and 2×2 shifted for energies, which are extrapolated from a Gaussian smearing of 0.2 eV. Each energy had a search for lower electronic states. rev-vdW-DF2's also tested for a magnet, and the other methods have spin only where it found one. In a bond or a structure the slab's atoms are marked (s) and the layer's (l), and z is from the slab's highest atom under the layer alone. Atoms count as bonded within 1.22 times the sum of their covalent radii plus 0.1 Å, and hollows of different stacking aren't told apart. Wavenumbers are with the slab held still, so by the reduced mass the stretch of a bond to one of its atoms is too low, by up to about half where that atom is much the lighter. The layer is held still too, so the stretch of a heavy atom's bond to one of its light atoms can be several times too low. The layer's copies are spectators, and whatever the equation names is added to them. Every structure has that same count, which stay whole on the slab but are arranged anew, and its energy is taken against the layer alone, as its own search arranged it, which needn't be the lowest way. What is added can squeeze the spectators into the rest of a small cell, which can cost more than on a wide face at this coverage. Only a metal atom that is added, bare or in a complex, may bond to spectators, and not if one of its ligands is their like. Any other bond to one counts as another species, and so as another step. Whether such a layer would form, or last at a process's temperature, isn't tested here. Each reactant and product is at its lowest found, in a cell of its own with the whole layer. But Ru(EtCp)(dmpd)* was sought by landing the free molecule, so a lower form may lie behind a barrier. A path may pass through such a form, and the values still count from the given one.", "the_layer_alone_in_rev-vdW-DF2": {"copies_by_their_bonds": {"C to 2 Ru": 10}}, "search": "The learned potential PET-MAD began 32 scans, tried tops in 128 further arrangements of the spectators, and refined the lowest. DFT tried 2 of its lowest paths, and a lower one may exist. Moves between sites, of the spectators too, are taken to be faster than the step.", "known_errors": ["Against 15 barriers of small molecules on Ru, Rh, Ir and NiAl, derived from measurements (three are those of functionals that match molecular beams, one of them RPBE), the mean absolute error was 0.41 eV (46% of the mean size) in rev-vdW-DF2, 0.50 (55%) in r²SCAN+rVV10, 0.35 (39%) in optB88-vdW and 0.16 (18%) in RPBE. On average rev-vdW-DF2 put the 7 from the gas 0.56 eV (77%) too low, the 5 splittings on the surface 0.29 eV (31%) too low and the 3 recombinations 0.28 eV (22%) too high. In rev-vdW-DF2, 29 differences between them of over 0.2 eV (0.87 on average) were 58% off, and 86% had the right sign. So rev-vdW-DF2 missed our pass mark (0.2 eV and 25%, with differences under 50% off and 85% right in sign). RPBE met it. Trends between faces are barely tested. No measured case had a halogen, a precursor or a large ligand, or was on Mo or a silicide.", "In all 26 whole reactions that were checked against tabulated enthalpies (of metal halides, carbonyls and RuO₄), all four methods put the way from the gaseous precursor to the film too far uphill, by a mean 1.6 to 1.9 eV a molecule (47% to 57% of the mean size). Their spread doesn't show this error, and how it's shared among the steps is unknown.", "That check is of clean faces. Among spectators only two values were checked, water's binding among O on Ru and CO's barrier to burning among O on Rh (with 0.44 of a layer, against the measured 0.5), and the mean absolute error was 0.18 eV (20% of the mean size) in rev-vdW-DF2, 0.33 (37%) in r²SCAN+rVV10, 0.18 (21%) in optB88-vdW and 0.27 (30%) in RPBE. These are too few for a pass.", "A lower arrangement may exist. A fragment that is no step's reactant has seldom had such a start.", "Of 161 random states and tops on covered faces, a search twice as long from another seed found one lower by over 0.1 eV for 29 (18%), by 1.12 eV at most, and only a higher one for 25. It found one for 1 of the 2 that had none.", "In 14 random cases with no spin in the narrower cells, VASP's r²SCAN+rVV10 gave the saddles' heights over their two ends within 0.008 eV of this program's on average (1.0% of their mean size), and 0.04 eV at worst."], "outcome": "In DFT a rough band between a minimum of the reactants and one of the products showed no saddle above both, so the top is the highest minimum on it.", "top_above_the_reactants_eV": {"covered": {"rev-vdW-DF2": 0.21, "r²SCAN+rVV10": 0.22, "optB88-vdW": 0.05, "RPBE": -0.1, "range": "0.32 eV, 221% of their mean size (0.17 eV without RPBE)"}}, "top_above_the_free_molecule_eV": {"covered": {"rev-vdW-DF2": -3.62, "r²SCAN+rVV10": -4.11, "optB88-vdW": -3.64, "RPBE": 0.73, "range": "4.84 eV, 160% of their mean size (0.49 eV without RPBE)", "signs": "differ, but only by RPBE's"}}, "rates": {"about": "By transition-state theory, at kT/h over the highest in free energy of the top and the two sides, with no tunnelling, diffusion or count of equivalent paths. Where two fragments meet, a constant is per site, and is to be multiplied by both coverages. The adsorbate's atoms vibrate harmonically on a rigid slab, with imaginary modes and those under 50 cm⁻¹ raised to that, which understates the entropy of what is loosely bound. They leave out the layer's own vibrations and the entropy of its arrangements. The products apart have no energy here, so no rise to them is counted.", "°C": [200, 300, 400], "forward": {"rev-vdW-DF2_zero_point_change_to_the_top_eV": 0.07, "rev-vdW-DF2_prefactor_over_the_top_at_300_°C_per_s": "2.0e+14", "log10_rate_constant_per_s": {"rev-vdW-DF2": [11.2, 11.8, 12.3], "r²SCAN+rVV10": [11.1, 11.8, 12.2], "optB88-vdW": [12.9, 13.1, 13.1], "RPBE": [13.0, 13.1, 13.1], "range": [1.9, 1.3, 0.9], "range_without_RPBE": [1.8, 1.3, 0.9]}}, "from_the_gas": {"about": "Of an ideal gas that is trapped at every collision, and then either leaves or takes this step, on 15 sites a nm². It assumes a free way to where the path begins, which may be a ready hole in the layer, so the real chance may be orders of magnitude lower.", "collisions_per_site_and_s_at_10_Pa": [4700.0, 4300.0, 4000.0], "log10_chance_per_collision_if_the_way_in_is_free": {"rev-vdW-DF2": [0.0, 0.0, 0.0], "r²SCAN+rVV10": [0.0, 0.0, 0.0], "optB88-vdW": [0.0, 0.0, 0.0], "RPBE": [-14.8, -13.3, -12.2], "range": [14.8, 13.3, 12.2], "range_without_RPBE": [0.0, 0.0, 0.0]}}}, "in_rev-vdW-DF2": {"apart": {"Ru(EtCp)(dmpd)*": "Ru to 5 Ru; C to 1 Ru (×3); C to 2 Ru (×3); H to 1 Ru"}, "along_the_path": {"before": {"eV_against_the_top_on_the_structures_mesh": 0.0, "parting_Ru1–C30_Å": 2.55, "bonded": "Ru to 5 Ru; C to 2 Ru; C to 1 Ru (×6)"}, "top": {"eV_against_the_top_on_the_structures_mesh": 0.0, "parting_Ru1–C30_Å": 2.55, "bonded": "Ru to 5 Ru; C to 2 Ru; C to 1 Ru (×6)"}, "after": {"eV_against_the_top_on_the_structures_mesh": -0.62, "parting_Ru1–C30_Å": 3.76, "bonded": "Ru to 5 Ru; C to 2 Ru; C to 1 Ru (×6)"}}, "at_the_top": {"bonds_to_the_slab_Å": {"Ru1–Ru(s)": [2.64, 2.64, 2.64, 2.7, 2.75], "C2–Ru(s)": [2.29, 2.34], "C5–Ru(s)": [2.26], "C27–Ru(s)": [2.44], "C28–Ru(s)": [2.28], "C30–Ru(s)": [2.2], "C32–Ru(s)": [2.25], "C34–Ru(s)": [2.21]}, "own_bonds_Å": {"C2–C5": 1.44, "C5–C6": 1.51, "Ru1–C10": 2.29, "C5–C10": 1.46, "Ru1–C12": 2.2, "C10–C12": 1.43, "Ru1–C13": 2.26, "C12–C13": 1.42, "C12–C16": 1.51, "C20–C24": 1.53, "C24–C27": 1.5, "C27–C28": 1.46, "C28–C30": 1.46, "Ru1–H31": 2.0, "C30–C32": 1.48, "C27–C34": 1.43, "C32–C34": 1.43}, "bader_charge_e": -0.07, "bader_charges_e": {"Ru1": 0.26, "C2": -0.23, "C5": -0.07, "C6": 0.03, "C10": -0.1, "C12": -0.07, "C13": -0.14, "C16": 0.03, "C20": 0.04, "C24": 0.06, "C27": -0.06, "C28": -0.13, "C30": -0.16, "C32": -0.11, "C34": -0.11}, "work_function_eV": {"the_layer_alone": 6.59, "with_it": 5.16}, "wavenumbers_cm-1": "57 66 82 88 95 108 118 128 136 149 172 176 184 193 199 245 248 261 270 276 303 313 336 349 361 386 427 436 461 489 545 561 573 589 697 700 707 750 762 785 815 819 850 868 884 893 906 923 945 967 973 987 995 997 1005 1016 1033 1045 1049 1064 1159 1178 1186 1219 1242 1244 1269 1310 1318 1342 1355 1362 1362 1367 1397 1404 1427 1428 1433 1434 1440 1444 1452 1456 1468 2531 2899 2923 2933 2947 2964 2992 3001 3001 3020 3025 3025 3027 3043 3067 3076 3091 3096 3111 3152", "to_the_nearest_spectators_Å": ["H25–O(l) 2.29", "H9–O(l) 2.35", "H9–O(l) 2.55"]}}, "notes": ["On the clean face, the Ru–C distance is already 2.60 Å in the minimum before the saddle, which is past what counts as a bond. ", "The two faces' tops are bound in unlike ways, so their difference includes a change of path.", "Where a top lies below the reactants or the products, the barrier is only the rise to the higher of those.", "In RPBE the reactant lies above the free molecule at this structure, so barriers and rates from that state mean little there."], "doubts": ["The barrier to getting through the layer from the gas has no estimate here, and may be what limits this step."], "notes_on_the_results": {"doubts": ["Another path has a saddle in rev-vdW-DF2, at +0.89 eV from this top."]}, "run_times": ["a search for a fragment's layers with the learned potential PET-MAD (170 atoms): 7,143 s on 16 vCPUs (AMD EPYC).", "anneals by molecular dynamics, and relaxations with a learned potential, and not DFT (120 atoms): 60 s on one shared H100.", "relaxations with a learned potential, and not DFT (120 atoms): 2 s on one shared H100.", "rev-vdW-DF2 relaxation of a slab in our DFT code, 4 runs (120 atoms): 551 to 918 s each on 16 vCPUs (AMD EPYC, Intel Xeon).", "rev-vdW-DF2 single point on a slab in our DFT code, with a search for lower electronic states, 3 runs (120 to 155 atoms): 83 to 1,564 s each on 16 vCPUs (Intel Xeon).", "a search for a fragment's poses with the learned potential PET-MAD (135 atoms): 2,777 s on 16 vCPUs (AMD EPYC).", "a search for a step's saddles with the learned potential PET-MAD, 2 runs (135 to 155 atoms): 2,717 to 6,117 s each on 16 vCPUs (AMD EPYC).", "a search for a fragment's poses among spectators with the learned potential PET-MAD (155 atoms): 3,060 s on 16 vCPUs (Intel Xeon).", "rev-vdW-DF2 search for a saddle and its ends in our DFT code, with the learned potential PET-MAD choosing the steps (155 atoms): 7,339 s on 16 vCPUs (Intel Xeon).", "r²SCAN+rVV10 single point on a slab in our DFT code, with a search for lower electronic states, 2 runs (120 to 155 atoms): 569 to 1,995 s each on 16 vCPUs (Intel Xeon).", "optB88-vdW single point on a slab in our DFT code, with a search for lower electronic states, 2 runs (120 to 155 atoms): 157 to 231 s each on 16 vCPUs (Intel Xeon).", "RPBE single point on a slab in our DFT code, with a search for lower electronic states, 2 runs (120 to 155 atoms): 59 to 63 s each on 16 vCPUs (AMD EPYC).", "rev-vdW-DF2 force constants of an adsorbate by finite differences in our DFT code, 6 runs (155 atoms): 1,138 to 4,708 s each on 16 vCPUs (AMD EPYC, Intel Xeon)."]}